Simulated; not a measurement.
{"formula": "Ba2Si3", "space_group": "Cmcm", "property": "electric field gradients and quadrupole couplings", "method": {"name": "r²SCAN", "program": "dft", "known_error": "In our tests on 74 crystals, 83 quadrupole couplings of various elements lay typically 10% from the measured ones, and within 25% four times in five, though small ones can be far off."}, "notes": ["The gradients are for atoms at rest. Vzz is the tensor's principal value of largest size. A coupling is the size of eQVzz/h, for the isotope's tabulated quadrupole moment Q (Stone, IAEA, INDC(NDS)-0833, 2021). A site's number counts its element's sites in the structure's order."], "caution": "Some of these results are doubtful; see the notes after them.", "values": {"sites": {"Ba1": {"Vzz_1e21_V_per_m2": -4.81, "asymmetry": 0.05, "Vzz_axis": "along a", "isotope": "137Ba", "quadrupole_coupling_size_MHz": 27.5, "highest_NQR_line_MHz": 13.7}, "Ba2": {"Vzz_1e21_V_per_m2": -2.05, "asymmetry": 0.24, "Vzz_axis": "along a", "isotope": "137Ba", "quadrupole_coupling_size_MHz": 11.7, "highest_NQR_line_MHz": 5.91}, "Si1": {"Vzz_1e21_V_per_m2": -3.48, "asymmetry": 0.33}, "Si2": {"Vzz_1e21_V_per_m2": -2.52, "asymmetry": 0.35}, "Si3": {"Vzz_1e21_V_per_m2": -3.33, "asymmetry": 0.85}}}, "structure": {"cell": {"a": 5.125, "b": 26.186, "c": 4.101}, "sites": [["Ba", "4c", 0, 0.0693, 0.25], ["Ba", "4c", 0, 0.7989, 0.25], ["Si", "4c", 0, 0.3862, 0.25], ["Si", "4c", 0, 0.4776, 0.25], ["Si", "4c", 0, 0.6633, 0.25]], "relaxed_in": "r²SCAN", "starting_structure": "a calculated one from the Alexandria database"}, "ground_state": {"method": "r²SCAN", "program": "dft", "energy_above_hull_meV_per_atom": 24, "magnetic_order": "none"}, "notes_on_the_results": {"notes": ["At Si1, Si2 and Si3, a coarser mesh of k-points may change the gradient by up to a quarter, or by 0.04 × 10²¹ V/m² where it is small.", "Where the asymmetry is near 1, Vzz's sign and axis say little."]}, "run_times": {"this_property": ["r²SCAN single point with electric field gradients, 2 runs (10 atoms): 6 s (720 k-points) and 14 s (1,440 k-points) on 16 vCPUs (AMD EPYC)."]}}